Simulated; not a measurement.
{"subject": "A step of wet etching: the Si–Si bond of SiHF₂–SiH₃, attacked in water by F⁻, with 3 further water molecules", "context": "The cluster is a free molecule that stands for one site of silicon, with no lattice to hold it. The etchant is met in ammonium fluoride and buffered HF. Clusters and etchants are crossed systematically, so this needn't be a workable etch, and one step's rate isn't a film's etch rate.", "cluster_smiles": "F[SiH:1](F)[SiH3:2]", "etchant_smiles": "[F-:3]", "numbered_atoms": "1 is the centre, 2 leaves it, and 3 or an atom like it attacks. Protons on N, O, S and halogens are free to move, so the names are of the starting forms.", "total_charge": -1, "method": {"search": "A learned potential (OrbMol-v2), with a correction for the solvent that we fitted to DFT, searched at random for the complexes, intermediates and saddles, with protons passing directly or by way of the other molecules. It kept only paths on which the named etchant breaks the named bond, though a water may bind the centre too, and which leave the cluster's other bonds whole. So an attack by another of the molecules, on another bond or on a capping group may be faster. Most of that search ran on a quicker network that we taught to copy the potential, which then refined the lowest. All structures are closed shells, so no path by way of radicals, or of the solid's own electrons and holes, was searched.", "structures_and_vibrations": "B3LYP-D4 in PySCF, in a C-PCM continuum of water with SMD's radii (but at least 2 Å for metals), then converged the lowest candidates, followed each saddle downhill to both its ends by relaxations in short steps, and gave the vibrations, by differences of its forces. Its basis is def2-SVP on H to F, and def2-TZVP on heavier atoms without the main groups' f functions, with diffuse functions on N, chalcogens and halogens. Every structure, vibration and energy here is from DFT or beyond. ", "energies": "Final energies are single points by PySCF, in the def2-TZVPD basis with density fitting, in SMD's continuum of water at 25 °C, with SMD18's radii for Br and I and at least 2 Å for each metal. Elements past Kr have def2's scalar-relativistic core potentials, and there is no other relativity, no spin–orbit coupling and no counterpoise correction. The second continuum is C-PCM, with 1.2 times the van der Waals radii (1.32 Å for H, and at least 2.4 Å for metals) and no surface tensions. The values in a vacuum are on the same structures. There most ions with two or more negative charges don't bind their last electrons, which only the basis holds in. CCSD(T) is a composite estimate of its basis limit in a vacuum, with ωB97M-V's solvation energy added: Hartree–Fock in quadruple zeta, MP2's correlation extrapolated from triple and quadruple zeta (both by PySCF), and Psi4's DLPNO-CCSD(T) less its local MP2 in triple zeta, with its normal cut-offs, but for a tight one on pairs and looser ones on triples. The bases are jun-cc-pV(n+d)Z for H, B to F and Al to Cl, cc-pwCVnZ for the d block, and aug-cc-pwCVnZ less its highest diffuse shell for the heavier p block, with core potentials from Cu on. The d block's outer cores and the heavier p block's d shells are correlated, and other cores are frozen. On 14 small reactions of ours, the local approximation was 0.014 eV (0.6% of their mean size) from canonical CCSD(T) on average, and at most 0.04 eV (3%), and bound every complex a little too weakly.", "charges_and_bond_orders": "Charges, Wiberg's bond orders (both in intrinsic atomic orbitals) and frontier levels are ωB97M-V's in SMD. Atoms are numbered by their lines in that point's own structure, and angles are in degrees.", "free_energies": "A free energy adds to each method's energy the zero-point and thermal terms of a rigid rotor and harmonic oscillator, with Grimme's free-rotor entropy for soft modes, at 1 mol/L. Each state is the lowest arrangement that was found for it, with no symmetry number or entropy of conformers, so values are for one bond. Changes of conformer and of hydrogen bonds, the moves of protons away from an intermediate's centre or within the reactants' and products' complexes, and a metal's uptake of water are all taken to be fast.", "barriers_and_rates": "The barrier is the largest rise in free energy along the path, from the separate reactants, their complex, or any intermediate that is reached before that rise's top. B3LYP-D4, with estimated thermal terms, judges which minima off the path are so reached. But where such a minimum seemed deep enough to raise the barrier, and its way in lay within about 30 kJ/mol of that top, ωB97M-V at 25 °C settles it for all methods. Every method's barrier is along the path that is lowest by ωB97M-V, which needn't be its own lowest. Rates are Eyring's, with no tunnelling or recrossing. The continuum is that of pure water at 25 °C at every temperature, which is a rough stand-in for a hot or concentrated bath, and its own entropy is counted in the energy. Bringing molecules together costs a gas's entropy here, so a barrier from the separate reactants probably grows too fast with temperature, by roughly 15 kJ/mol in 100 K, and these rates give no reliable activation energy."}, "known_errors": "These calculations missed their check against measurements, in every method. On 31 measured rates of molecules in water, ωB97M-V's barriers are 13 kJ/mol (17%) off on average, which is over a hundredfold in rate. It orders 49 of 53 clearly different pairs of molecules' rates rightly, but its differences are about as far off as the measured ones are large. Against 19 etch rates of Si, Ge and their compounds, each taken as one site's barrier, it's 27 kJ/mol (30%) off, and orders only 16 of 21 clear pairs rightly, so it doesn't predict selectivities. Its 22 activation energies are 30 kJ/mol (51%) too low on average. No molecule tested an oxidation, fluoride's attack on Si, or any bond of Si or Ge but Si–O, and nothing tested HfO₂, ZrO₂, a low-k film or any III–V compound but AlN. For Si–Si and Si–H bonds, ωB97M-V's barriers are 4 kJ/mol (5%) off on average against five etch rates of silicon, in baths with no oxidant. In our own tests, three new searches in place of the one, with an earlier and less thorough way of following them up, moved 102 barriers by 4 kJ/mol (6%) on average, 13 of them by over 10, and by at most 26. Converging and vibrating the structures again in a triple-zeta basis on every atom moved 21 smaller cases' barriers by 1.2 kJ/mol (1.4%) on average, and by at most 4. The forces leave out the grid's response. Adding it, on a finer grid, moved 34 structures' free energies by 0.3 kJ/mol on average (0.4% of a typical barrier), and by at most 3.", "separate_reactants": {"about": "The zero of every level is the cluster alone at 1 mol/L, and the etchant together with its waters at 1 mol/L, each in the continuum.", "cluster": {"centre": "Si2", "centre's_charge": 1.35, "centre's_neighbours": [{"atoms": "Si2–Si4", "group": "SiH₃, which leaves", "length_ang": 2.346, "bond_order": 0.95, "charge": 0.35}, {"atoms": "Si2–F1", "group": "F", "length_ang": 1.621, "bond_order": 0.63, "charge": -0.59, "hydrogen_bonds_accepted": 0, "angle_from_the_leaving_atom": 110}, {"atoms": "Si2–F3", "group": "F", "length_ang": 1.621, "bond_order": 0.63, "charge": -0.59, "hydrogen_bonds_accepted": 0, "angle_from_the_leaving_atom": 109}, {"atoms": "Si2–H5", "group": "H", "length_ang": 1.476, "bond_order": 0.89, "charge": -0.18, "angle_from_the_leaving_atom": 119}], "highest_filled_eV": -10.514, "lowest_empty_eV": 1.002}, "etchant_with_its_waters": {"molecules": "F⁻ + 3 H₂O", "highest_filled_eV": -11.043, "imaginary_modes_counted_as_real_per_cm": ["44i"]}}, "mechanism": "associative: the centre takes a new group, and the bond breaks afterwards", "lowest_path_found": [{"point": "the reactants' complex", "molecules": "Si₂H₄F₂ + F⁻ + 3 H₂O", "free_energy_at_25_C_kJ_per_mol": {"ωB97M-V": 28.7, "PBE0-D3(BJ)": 35.1, "r²SCAN-D4": 28.5, "LC-ωPBE-D3(BJ)": 34.3, "CCSD(T)": 37.1, "ωB97M-V in C-PCM": 26.4}, "energy_without_thermal_terms_by_ωB97M-V_kJ_per_mol": -36.1, "centre": "Si2", "centre's_charge": 1.31, "centre's_neighbours": [{"atoms": "Si2–Si4", "group": "SiH₃, which leaves", "length_ang": 2.336, "bond_order": 0.95, "charge": 0.35}, {"atoms": "Si2–F1", "group": "F", "length_ang": 1.636, "bond_order": 0.6, "charge": -0.6, "hydrogen_bonds_accepted": 0, "angle_from_the_leaving_atom": 108}, {"atoms": "Si2–F3", "group": "F", "length_ang": 1.641, "bond_order": 0.59, "charge": -0.61, "hydrogen_bonds_accepted": 0, "angle_from_the_leaving_atom": 106}, {"atoms": "Si2–H9", "group": "H", "length_ang": 1.465, "bond_order": 0.88, "charge": -0.18, "angle_from_the_leaving_atom": 129}], "imaginary_modes_counted_as_real_per_cm": ["6i"]}, {"point": "saddle 1", "what": "Between the two ends of its descents, Si2–F5 forms.", "unstable_mode_per_cm": "32i", "that_mode_mostly_changes": ["Si2–F5"], "free_energy_at_25_C_kJ_per_mol": {"ωB97M-V": 29.4, "PBE0-D3(BJ)": 34.1, "r²SCAN-D4": 28.8, "LC-ωPBE-D3(BJ)": 32.9, "CCSD(T)": 33.9, "ωB97M-V in C-PCM": 32.4}, "energy_without_thermal_terms_by_ωB97M-V_kJ_per_mol": -28.4, "centre": "Si2", "centre's_charge": 1.33, "centre's_neighbours": [{"atoms": "Si2–Si4", "group": "SiH₃, which leaves", "length_ang": 2.341, "bond_order": 0.95, "charge": 0.36}, {"atoms": "Si2–F1", "group": "F", "length_ang": 1.63, "bond_order": 0.61, "charge": -0.59, "hydrogen_bonds_accepted": 0, "angle_from_the_leaving_atom": 108}, {"atoms": "Si2–F3", "group": "F", "length_ang": 1.627, "bond_order": 0.62, "charge": -0.59, "hydrogen_bonds_accepted": 0, "angle_from_the_leaving_atom": 108}, {"atoms": "Si2–F5", "group": "F", "length_ang": 3.032, "bond_order": 0, "charge": -0.67, "hydrogen_bonds_accepted": 3, "angle_from_the_leaving_atom": 62}, {"atoms": "Si2–H9", "group": "H", "length_ang": 1.469, "bond_order": 0.89, "charge": -0.18, "angle_from_the_leaving_atom": 124}], "other_imaginary_modes_counted_as_real_per_cm": ["49i"]}, {"point": "intermediate 1", "what": "an adduct", "molecules": "Si₂H₄F₃⁻ + 3 H₂O", "free_energy_at_25_C_kJ_per_mol": {"ωB97M-V": -14.2, "PBE0-D3(BJ)": -8.3, "r²SCAN-D4": -13.3, "LC-ωPBE-D3(BJ)": -7.3, "CCSD(T)": -8.0, "ωB97M-V in C-PCM": -17.7}, "energy_without_thermal_terms_by_ωB97M-V_kJ_per_mol": -82.8, "centre": "Si2", "centre's_charge": 1.36, "centre's_neighbours": [{"atoms": "Si2–Si4", "group": "SiH₃, which leaves", "length_ang": 2.355, "bond_order": 0.92, "charge": 0.28}, {"atoms": "Si2–F1", "group": "F", "length_ang": 1.734, "bond_order": 0.47, "charge": -0.67, "hydrogen_bonds_accepted": 0, "angle_from_the_leaving_atom": 90}, {"atoms": "Si2–F3", "group": "F", "length_ang": 1.668, "bond_order": 0.56, "charge": -0.59, "hydrogen_bonds_accepted": 1, "angle_from_the_leaving_atom": 118}, {"atoms": "Si2–F5", "group": "F", "length_ang": 1.773, "bond_order": 0.43, "charge": -0.64, "hydrogen_bonds_accepted": 1, "angle_from_the_leaving_atom": 92}, {"atoms": "Si2–H9", "group": "H", "length_ang": 1.482, "bond_order": 0.86, "charge": -0.22, "angle_from_the_leaving_atom": 127}]}, {"point": "saddle 2", "what": "Between the two ends of its descents, Si2–O8 forms.", "unstable_mode_per_cm": "78i", "that_mode_mostly_changes": ["Si2–O8"], "free_energy_at_25_C_kJ_per_mol": {"ωB97M-V": 16.0, "PBE0-D3(BJ)": 26.8, "r²SCAN-D4": 15.5, "LC-ωPBE-D3(BJ)": 27.8, "CCSD(T)": 27.0, "ωB97M-V in C-PCM": 9.5}, "energy_without_thermal_terms_by_ωB97M-V_kJ_per_mol": -57.0, "centre": "Si2", "centre's_charge": 1.37, "centre's_neighbours": [{"atoms": "Si2–Si4", "group": "SiH₃, which leaves", "length_ang": 2.377, "bond_order": 0.86, "charge": 0.24}, {"atoms": "Si2–F1", "group": "F", "length_ang": 1.764, "bond_order": 0.44, "charge": -0.63, "hydrogen_bonds_accepted": 1, "angle_from_the_leaving_atom": 94}, {"atoms": "Si2–F3", "group": "F", "length_ang": 1.719, "bond_order": 0.48, "charge": -0.66, "hydrogen_bonds_accepted": 0, "angle_from_the_leaving_atom": 98}, {"atoms": "Si2–F5", "group": "F", "length_ang": 1.693, "bond_order": 0.51, "charge": -0.64, "hydrogen_bonds_accepted": 0, "angle_from_the_leaving_atom": 99}, {"atoms": "Si2–O8", "group": "OH₂", "length_ang": 2.307, "bond_order": 0.2, "charge": -0.74, "hydrogen_bonds_accepted": 0, "angle_from_the_leaving_atom": 177}, {"atoms": "Si2–H9", "group": "H", "length_ang": 1.499, "bond_order": 0.81, "charge": -0.28, "angle_from_the_leaving_atom": 104}]}, {"point": "intermediate 2", "what": "an adduct", "molecules": "Si₂H₆OF₃⁻ + 2 H₂O", "free_energy_at_25_C_kJ_per_mol": {"ωB97M-V": 13.2, "PBE0-D3(BJ)": 23.7, "r²SCAN-D4": 11.8, "LC-ωPBE-D3(BJ)": 24.8, "CCSD(T)": 24.9, "ωB97M-V in C-PCM": 6.9}, "energy_without_thermal_terms_by_ωB97M-V_kJ_per_mol": -59.9, "centre": "Si2", "centre's_charge": 1.38, "centre's_neighbours": [{"atoms": "Si2–Si4", "group": "SiH₃, which leaves", "length_ang": 2.389, "bond_order": 0.84, "charge": 0.22}, {"atoms": "Si2–F1", "group": "F", "length_ang": 1.769, "bond_order": 0.43, "charge": -0.63, "hydrogen_bonds_accepted": 1, "angle_from_the_leaving_atom": 93}, {"atoms": "Si2–F3", "group": "F", "length_ang": 1.722, "bond_order": 0.48, "charge": -0.67, "hydrogen_bonds_accepted": 0, "angle_from_the_leaving_atom": 96}, {"atoms": "Si2–F5", "group": "F", "length_ang": 1.704, "bond_order": 0.49, "charge": -0.65, "hydrogen_bonds_accepted": 0, "angle_from_the_leaving_atom": 96}, {"atoms": "Si2–O8", "group": "OH₂", "length_ang": 2.119, "bond_order": 0.28, "charge": -0.71, "hydrogen_bonds_accepted": 0, "angle_from_the_leaving_atom": 177}, {"atoms": "Si2–H9", "group": "H", "length_ang": 1.506, "bond_order": 0.79, "charge": -0.29, "angle_from_the_leaving_atom": 101}]}, {"point": "saddle 3", "what": "Between the two ends of its descents, Si2–Si4 breaks.", "unstable_mode_per_cm": "110i", "that_mode_mostly_changes": ["Si2–Si4"], "free_energy_at_25_C_kJ_per_mol": {"ωB97M-V": 51.5, "PBE0-D3(BJ)": 60.2, "r²SCAN-D4": 48.1, "LC-ωPBE-D3(BJ)": 76.2, "CCSD(T)": 65.5, "ωB97M-V in C-PCM": 45.3}, "energy_without_thermal_terms_by_ωB97M-V_kJ_per_mol": -17.7, "centre": "Si2", "centre's_charge": 1.72, "centre's_neighbours": [{"atoms": "Si2–Si4", "group": "SiH₃, which leaves", "length_ang": 3.216, "bond_order": 0.2, "charge": -0.26}, {"atoms": "Si2–F1", "group": "F", "length_ang": 1.642, "bond_order": 0.58, "charge": -0.61, "hydrogen_bonds_accepted": 0, "angle_from_the_leaving_atom": 91}, {"atoms": "Si2–F3", "group": "F", "length_ang": 1.671, "bond_order": 0.54, "charge": -0.63, "hydrogen_bonds_accepted": 0, "angle_from_the_leaving_atom": 87}, {"atoms": "Si2–F5", "group": "F", "length_ang": 1.642, "bond_order": 0.57, "charge": -0.62, "hydrogen_bonds_accepted": 0, "angle_from_the_leaving_atom": 167}, {"atoms": "Si2–O8", "group": "OH₂", "length_ang": 1.921, "bond_order": 0.39, "charge": -0.71, "hydrogen_bonds_accepted": 0, "angle_from_the_leaving_atom": 86}, {"atoms": "Si2–H9", "group": "H", "length_ang": 1.47, "bond_order": 0.8, "charge": -0.24, "angle_from_the_leaving_atom": 61}]}, {"point": "intermediate 3", "what": "an intermediate with the bond broken and a new group on the centre", "molecules": "SiH₃OF₃ + SiH₃⁻ + 2 H₂O", "free_energy_at_25_C_kJ_per_mol": {"ωB97M-V": 27.4, "PBE0-D3(BJ)": 31.8, "r²SCAN-D4": 20.0, "LC-ωPBE-D3(BJ)": 49.6, "CCSD(T)": 38.1, "ωB97M-V in C-PCM": 20.7}, "energy_without_thermal_terms_by_ωB97M-V_kJ_per_mol": -33.4, "centre": "Si2", "centre's_charge": 1.8, "centre's_neighbours": [{"atoms": "Si2–Si4", "group": "SiH₃, which leaves", "length_ang": 6.101, "bond_order": 0, "charge": -0.26}, {"atoms": "Si2–F1", "group": "F", "length_ang": 1.698, "bond_order": 0.5, "charge": -0.66, "hydrogen_bonds_accepted": 0, "angle_from_the_leaving_atom": 91}, {"atoms": "Si2–F3", "group": "F", "length_ang": 1.697, "bond_order": 0.5, "charge": -0.66, "hydrogen_bonds_accepted": 0, "angle_from_the_leaving_atom": 85}, {"atoms": "Si2–F5", "group": "F", "length_ang": 1.64, "bond_order": 0.6, "charge": -0.61, "hydrogen_bonds_accepted": 0, "angle_from_the_leaving_atom": 114}, {"atoms": "Si2–O7", "group": "OH₂", "length_ang": 1.723, "bond_order": 0.58, "charge": -0.74, "hydrogen_bonds_accepted": 0, "angle_from_the_leaving_atom": 3}, {"atoms": "Si2–H9", "group": "H", "length_ang": 1.472, "bond_order": 0.83, "charge": -0.25, "angle_from_the_leaving_atom": 126}], "imaginary_modes_counted_as_real_per_cm": ["9i"]}, {"point": "saddle 4", "what": "Between the two ends of its descents, H15 moves from O7 to Si4 and H16 moves from O6 to O7.", "unstable_mode_per_cm": "496i", "that_mode_mostly_changes": ["O7–H16", "O6–H16"], "free_energy_at_25_C_kJ_per_mol": {"ωB97M-V": 25.0, "PBE0-D3(BJ)": 27.6, "r²SCAN-D4": 14.2, "LC-ωPBE-D3(BJ)": 45.1, "CCSD(T)": 37.3, "ωB97M-V in C-PCM": 18.5}, "energy_without_thermal_terms_by_ωB97M-V_kJ_per_mol": -30.4, "note": "By ωB97M-V, with the thermal terms, it lies under a neighbouring minimum, and so is no barrier from that side.", "centre": "Si2", "centre's_charge": 1.79, "centre's_neighbours": [{"atoms": "Si2–Si4", "group": "SiH₃, which leaves", "length_ang": 6.046, "bond_order": 0, "charge": -0.22}, {"atoms": "Si2–F1", "group": "F", "length_ang": 1.706, "bond_order": 0.5, "charge": -0.66, "hydrogen_bonds_accepted": 0, "angle_from_the_leaving_atom": 91}, {"atoms": "Si2–F3", "group": "F", "length_ang": 1.644, "bond_order": 0.59, "charge": -0.61, "hydrogen_bonds_accepted": 0, "angle_from_the_leaving_atom": 119}, {"atoms": "Si2–F5", "group": "F", "length_ang": 1.703, "bond_order": 0.5, "charge": -0.66, "hydrogen_bonds_accepted": 0, "angle_from_the_leaving_atom": 86}, {"atoms": "Si2–O6", "group": "OH₂", "length_ang": 1.707, "bond_order": 0.61, "charge": -0.78, "hydrogen_bonds_accepted": 0, "angle_from_the_leaving_atom": 3}, {"atoms": "Si2–H9", "group": "H", "length_ang": 1.474, "bond_order": 0.82, "charge": -0.26, "angle_from_the_leaving_atom": 122}], "other_changing_bonds": [{"atoms": "Si4–H15", "length_ang": 2.169, "bond_order": 0.26}, {"atoms": "O6–H16", "length_ang": 1.164, "bond_order": 0.45}, {"atoms": "O7–H15", "length_ang": 1.05, "bond_order": 0.62}, {"atoms": "O7–H16", "length_ang": 1.253, "bond_order": 0.38}], "other_imaginary_modes_counted_as_real_per_cm": ["16i"]}, {"point": "the products' complex", "molecules": "SiH₂OF₃⁻ + SiH₄ + 2 H₂O", "free_energy_at_25_C_kJ_per_mol": {"ωB97M-V": -135.8, "PBE0-D3(BJ)": -109.5, "r²SCAN-D4": -129.5, "LC-ωPBE-D3(BJ)": -116.5, "CCSD(T)": -128.8, "ωB97M-V in C-PCM": -140.6}, "energy_without_thermal_terms_by_ωB97M-V_kJ_per_mol": -197.6, "centre": "Si2", "centre's_charge": 1.75, "centre's_neighbours": [{"atoms": "Si2–Si4", "group": "SiH₄, which leaves", "length_ang": 4.266, "bond_order": 0, "charge": 0.57}, {"atoms": "Si2–F1", "group": "F", "length_ang": 1.713, "bond_order": 0.49, "charge": -0.67, "hydrogen_bonds_accepted": 0}, {"atoms": "Si2–F3", "group": "F", "length_ang": 1.764, "bond_order": 0.45, "charge": -0.64, "hydrogen_bonds_accepted": 1}, {"atoms": "Si2–F5", "group": "F", "length_ang": 1.652, "bond_order": 0.57, "charge": -0.61, "hydrogen_bonds_accepted": 0}, {"atoms": "Si2–O6", "group": "OH", "length_ang": 1.657, "bond_order": 0.74, "charge": -0.93, "hydrogen_bonds_accepted": 0}, {"atoms": "Si2–H9", "group": "H", "length_ang": 1.478, "bond_order": 0.82, "charge": -0.26}], "imaginary_modes_counted_as_real_per_cm": ["16i"]}], "barrier": {"at_25_C_kJ_per_mol": {"ωB97M-V": 65.7, "PBE0-D3(BJ)": 68.5, "r²SCAN-D4": 61.4, "LC-ωPBE-D3(BJ)": 83.6, "CCSD(T)": 73.4, "ωB97M-V in C-PCM": 63.0}, "range_over_the_methods_kJ_per_mol": 22.2, "that_range_as_percent_of_ωB97M-V's_barrier": 34, "by_ωB97M-V_it_runs": "from intermediate 1 to saddle 3", "its_parts_by_ωB97M-V_kJ_per_mol": {"energy_in_a_vacuum": 93.8, "the_continuum": -28.7, "zero_point_energy": -3.2, "thermal_enthalpy": -4.0, "minus_T_times_entropy": 7.8}, "the_same_rise_by_the_structures'_B3LYP-D4_kJ_per_mol": 89.0}, "rates": [{"celsius": 25, "barrier_by_ωB97M-V_kJ_per_mol": 65.7, "log10_of_the_rate_per_second_with_1_mol_per_L_of_etchant": {"ωB97M-V": 1.3, "PBE0-D3(BJ)": 0.8, "r²SCAN-D4": 2.0, "LC-ωPBE-D3(BJ)": -1.8, "CCSD(T)": -0.1, "ωB97M-V in C-PCM": 1.8}, "log10_of_the_dilute_rate_constant_from_the_separate_reactants_by_ωB97M-V_L_per_mol_s": 3.8}, {"celsius": 80, "barrier_by_ωB97M-V_kJ_per_mol": 66.8, "log10_of_the_rate_per_second_with_1_mol_per_L_of_etchant": {"ωB97M-V": 3.0, "PBE0-D3(BJ)": 2.3, "r²SCAN-D4": 3.6, "LC-ωPBE-D3(BJ)": -0.1, "CCSD(T)": 1.5, "ωB97M-V in C-PCM": 3.4}}], "another_path": {"mechanism": "associative: the centre takes a new group, and the bond breaks afterwards", "points": ["the reactants' complex", "saddle 1", "intermediate 1", {"point": "saddle 5", "what": "Between the two ends of its descents, Si2–O7 forms, Si2–Si4 breaks, H14 moves from O6 to O8, H15 moves from O7 to O6 and H18 moves from O8 to Si4.", "unstable_mode_per_cm": "115i", "that_mode_mostly_changes": ["Si2–Si4"], "free_energy_at_25_C_kJ_per_mol": {"ωB97M-V": 61.4, "PBE0-D3(BJ)": 69.7, "r²SCAN-D4": 55.8, "LC-ωPBE-D3(BJ)": 84.7, "CCSD(T)": 76.8, "ωB97M-V in C-PCM": 56.1}, "energy_without_thermal_terms_by_ωB97M-V_kJ_per_mol": -9.1, "centre": "Si2", "centre's_charge": 1.71, "centre's_neighbours": [{"atoms": "Si2–Si4", "group": "SiH₃, which leaves", "length_ang": 3.244, "bond_order": 0.2, "charge": -0.25}, {"atoms": "Si2–F1", "group": "F", "length_ang": 1.677, "bond_order": 0.52, "charge": -0.64, "hydrogen_bonds_accepted": 0, "angle_from_the_leaving_atom": 95}, {"atoms": "Si2–F3", "group": "F", "length_ang": 1.65, "bond_order": 0.56, "charge": -0.62, "hydrogen_bonds_accepted": 0, "angle_from_the_leaving_atom": 169}, {"atoms": "Si2–F5", "group": "F", "length_ang": 1.686, "bond_order": 0.51, "charge": -0.64, "hydrogen_bonds_accepted": 0, "angle_from_the_leaving_atom": 74}, {"atoms": "Si2–O7", "group": "OH₂", "length_ang": 1.82, "bond_order": 0.47, "charge": -0.69, "hydrogen_bonds_accepted": 0, "angle_from_the_leaving_atom": 84}, {"atoms": "Si2–H9", "group": "H", "length_ang": 1.474, "bond_order": 0.82, "charge": -0.24, "angle_from_the_leaving_atom": 75}], "other_changing_bonds": [{"atoms": "O6–H15", "length_ang": 1.459, "bond_order": 0.23}, {"atoms": "O7–H15", "length_ang": 1.051, "bond_order": 0.6}]}, "the products' complex"], "barrier_at_25_C_kJ_per_mol": {"ωB97M-V": 75.6, "PBE0-D3(BJ)": 77.9, "r²SCAN-D4": 69.1, "LC-ωPBE-D3(BJ)": 92.0, "CCSD(T)": 84.8, "ωB97M-V in C-PCM": 73.8}}, "net_reaction": {"about": "That bond's reaction with the neutral reagent, between separate molecules in the continuum with no explicit water, each at 1 mol/L but for water, which is pure. Against eight measured equilibria, ωB97M-V's net reactions are 28 kJ/mol (109%) too favourable for the four in which HF replaces a borate's OH, and 6 (47%) off on average for the rest. Against the NBS tables (Wagman et al., J. Phys. Chem. Ref. Data 11, Suppl. 2, 1982), ωB97M-V in SMD hydrates a lone HF 14 kJ/mol (43%) too weakly, and a water 4 kJ/mol (16%) too strongly, which by itself makes the side with HF too high.", "smiles": "F + F[SiH](F)[SiH3] >> F[SiH](F)F + [SiH4]", "free_energy_at_25_C_kJ_per_mol": {"ωB97M-V": -156.7, "PBE0-D3(BJ)": -136.1, "r²SCAN-D4": -154.7, "LC-ωPBE-D3(BJ)": -141.0, "CCSD(T)": -155.5, "ωB97M-V in C-PCM": -158.4}, "energy_without_thermal_terms_by_ωB97M-V_kJ_per_mol": -151.4}, "other_saddles_or_held_points": {"about": "These are the structures' own B3LYP-D4 energies, with no thermal terms, above the reactants' complex. None is on the paths above.", "list": [{"between": ["the products' complex", "intermediate 2"], "is_a_saddle": true, "energy_kJ_per_mol": 58.5, "changing_bonds_ang": ["Si–Si 3.25", "Si–H 2.48"]}, {"between": ["intermediate 1", "an intermediate with the bond broken and a new group on the centre"], "is_a_saddle": true, "energy_kJ_per_mol": 64.5, "changing_bonds_ang": ["Si–Si 3.44", "O–H 1.41", "O–H 1.07"]}]}, "starts_in_the_search": 7393, "series": ["Si–SiH₃, with H or F on the centre, in which what changes is the number of F groups on the centre", "SiHF₂–SiH₃ with each etchant"], "structures_ang": {"the separate cluster": ["F 0.744 1.172 1.769", "Si -0.167 1.025 0.436", "F 0.447 2.118 -0.592", "Si 0.087 -1.126 -0.465", "H -1.520 1.492 0.795", "H -0.664 -1.192 -1.743", "H 1.530 -1.375 -0.700", "H -0.457 -2.113 0.500"], "the reactants' complex": ["F -1.576 2.116 2.047", "Si -0.233 1.646 1.238", "F 0.920 2.457 2.080", "Si 0.121 -0.619 1.690", "F -0.075 0.163 -2.162", "O 1.865 0.836 -0.567", "O -1.989 0.444 -0.449", "O 0.255 -2.404 -2.382", "H -0.274 2.334 -0.054", "H 0.182 -1.463 0.478", "H -0.991 -1.105 2.551", "H 1.391 -0.771 2.449", "H 1.164 0.557 -1.222", "H 2.442 0.063 -0.472", "H -2.394 -0.423 -0.302", "H -1.297 0.296 -1.159", "H 0.127 -1.417 -2.296", "H 0.362 -2.712 -1.470"], "saddle 1": ["F 1.444 1.693 -2.683", "Si 0.334 1.375 -1.533", "F -0.993 2.146 -2.074", "Si -0.087 -0.928 -1.548", "F -0.106 -0.016 1.126", "O -2.121 1.615 1.080", "O -0.866 -2.280 2.158", "O 2.496 0.043 1.241", "H 0.789 2.118 -0.349", "H -0.077 -1.323 -2.987", "H 0.984 -1.691 -0.870", "H -1.429 -1.238 -1.009", "H -1.757 2.498 1.242", "H -1.336 1.004 1.128", "H -0.579 -1.422 1.742", "H -0.976 -2.890 1.415", "H 2.779 -0.722 0.719", "H 1.501 0.016 1.205"], "intermediate 1": ["F 2.741 -1.420 0.374", "Si 1.493 -0.574 1.233", "F 0.431 -1.820 0.911", "Si 1.630 1.192 -0.319", "F 0.195 0.243 2.121", "O -1.986 0.388 -1.651", "O -2.234 0.756 1.060", "O -0.574 -2.005 -1.771", "H 2.242 -0.705 2.505", "H 2.888 1.960 -0.085", "H 0.508 2.168 -0.245", "H 1.697 0.686 -1.718", "H -1.484 1.145 -1.989", "H -1.059 -1.148 -1.764", "H -2.844 0.093 1.418", "H -2.074 0.554 -0.680", "H -1.366 0.553 1.476", "H -0.203 -2.067 -0.875"], "saddle 2": ["F 0.491 0.027 -1.076", "Si 0.964 0.640 0.509", "F 1.347 0.925 2.161", "Si 1.078 2.895 -0.234", "F -0.675 0.598 0.930", "O -1.666 -2.660 0.496", "O -1.976 -0.907 -1.584", "O 0.739 -1.555 1.179", "H 2.343 0.105 0.266", "H -0.106 3.325 -1.044", "H 1.194 3.915 0.856", "H 2.260 3.147 -1.121", "H -1.947 -1.319 -2.460", "H -2.346 -2.479 1.162", "H -1.890 -2.073 -0.269", "H -1.082 -0.514 -1.453", "H 1.405 -2.099 0.732", "H -0.134 -1.970 0.952"], "intermediate 2": ["F 0.473 0.002 -1.090", "Si 0.958 0.566 0.515", "F 1.356 0.865 2.163", "Si 1.072 2.842 -0.204", "F -0.695 0.600 0.930", "O -1.632 -2.597 0.536", "O -1.986 -0.935 -1.601", "O 0.736 -1.456 1.108", "H 2.362 0.103 0.229", "H -0.066 3.276 -1.080", "H 1.107 3.864 0.893", "H 2.297 3.137 -1.020", "H -1.949 -1.376 -2.463", "H -2.303 -2.403 1.209", "H -1.886 -2.049 -0.250", "H -1.092 -0.539 -1.475", "H 1.398 -2.020 0.679", "H -0.149 -1.881 0.921"], "saddle 3": ["F -1.691 -0.654 -0.389", "Si -0.510 -1.788 -0.269", "F -0.740 -2.286 -1.847", "Si 1.689 0.265 -1.404", "F -1.335 -3.020 0.439", "O -0.743 2.356 -0.427", "O -1.256 1.268 1.989", "O -0.169 -0.992 1.446", "H 0.905 -2.186 -0.243", "H 2.131 -0.791 -2.407", "H 2.698 -0.054 -0.306", "H 2.434 1.449 -2.023", "H -1.106 1.763 1.138", "H -1.528 2.347 -0.997", "H -0.591 -0.089 1.695", "H -0.783 1.769 2.672", "H 0.768 -0.967 1.703", "H -0.174 1.611 -0.771"], "intermediate 3": ["F 0.718 0.779 3.110", "Si -0.920 0.661 2.677", "F -2.514 0.504 2.116", "Si 0.641 -0.766 -3.046", "F -1.112 -0.637 3.661", "O 2.018 0.111 0.258", "O -0.401 0.310 1.071", "O -1.794 -0.174 -0.929", "H -1.192 2.016 3.186", "H 2.002 -0.543 -2.367", "H 0.956 0.053 -4.294", "H 0.981 -2.136 -3.623", "H 2.507 0.948 0.308", "H -1.100 -0.385 -1.650", "H -1.044 0.098 0.249", "H 0.585 0.256 0.793", "H -2.307 -0.992 -0.821", "H 1.977 -0.104 -0.698"], "saddle 4": ["F -0.406 -3.074 -1.074", "Si -0.409 -1.807 -2.217", "F -1.961 -2.164 -2.625", "Si 0.594 2.274 2.130", "F -0.418 -0.482 -3.288", "O -0.204 -0.698 -0.936", "O 0.047 1.704 -0.986", "O -0.067 -1.317 1.600", "H 0.700 -2.436 -2.957", "H 1.918 2.788 2.678", "H 0.541 0.990 2.969", "H -0.335 3.097 3.010", "H -0.144 -1.008 0.024", "H -0.795 2.130 -1.221", "H 0.225 1.961 0.016", "H -0.103 0.460 -1.005", "H 0.163 -0.486 2.064", "H 0.653 -1.931 1.818"], "the products' complex": ["F 0.186 -2.962 1.595", "Si 1.013 -1.498 1.269", "F 1.886 0.017 1.042", "Si -2.604 0.148 -0.281", "F 0.070 -0.721 2.380", "O 0.486 -1.518 -0.302", "O 1.075 2.348 -0.018", "O 0.968 0.545 -2.127", "H 2.284 -2.102 1.725", "H -3.930 0.815 -0.343", "H -1.630 1.075 0.342", "H -2.723 -1.086 0.531", "H -2.173 -0.190 -1.658", "H 0.738 -0.770 -0.888", "H 0.164 2.532 0.257", "H 1.336 1.551 0.497", "H 1.849 0.515 -2.528", "H 1.005 1.301 -1.494"], "saddle 5": ["F -0.172 0.893 -1.740", "Si 0.511 1.751 -0.472", "F 1.513 2.670 -1.408", "Si -1.220 0.252 1.825", "F 1.164 2.237 1.004", "O 1.166 -1.937 -1.304", "O 1.619 0.318 -0.302", "O -1.457 -1.783 -0.830", "H -0.689 2.588 -0.291", "H -1.761 1.581 2.334", "H -0.159 0.026 2.896", "H -2.299 -0.643 2.439", "H 2.056 0.199 0.557", "H 0.175 -2.004 -1.204", "H 1.435 -0.616 -0.747", "H 1.339 -1.951 -2.259", "H -1.857 -2.523 -0.348", "H -1.363 -1.059 -0.148"]}, "run_times": ["search by a learned potential (OrbMol-v2) plus a model of solvation, 2 runs (10 to 18 atoms): 170 to 1,128 s each on 16 vCPUs (AMD EPYC, Intel Xeon).", "convergence of saddles, with the descents to their ends, by B3LYP-D4 in C-PCM water, in PySCF, 8 runs (18 atoms): 298 to 1,610 s each on 8 vCPUs (AMD EPYC, Intel Xeon).", "relaxation of the lowest candidates by B3LYP-D4 in C-PCM water, in PySCF, 6 runs (18 atoms): 56 to 1,077 s each on 8 vCPUs (AMD EPYC, Intel Xeon).", "vibrations by B3LYP-D4 in C-PCM water, in PySCF, 10 runs (18 atoms): 156 to 262 s each on 16 vCPUs (AMD EPYC).", "search by a learned potential (OrbMol-v2) plus a model of solvation, 4 runs (2 to 8 atoms): 11 to 21 s each on 4 vCPUs (AMD EPYC).", "relaxation of the lowest candidates by B3LYP-D4 in C-PCM water, in PySCF, 5 runs (2 to 10 atoms): 12 to 149 s each on 4 vCPUs (AMD EPYC, Intel Xeon).", "vibrations by B3LYP-D4 in C-PCM water, in PySCF, 5 runs (2 to 10 atoms): 7 to 75 s each on 4 vCPUs (AMD EPYC, Intel Xeon).", "def2-TZVPD single points in PySCF, in four functionals in SMD water, and in ωB97M-V also in C-PCM and a vacuum, 15 runs (2 to 18 atoms): 11 to 350 s each on 4 vCPUs (AMD EPYC, Intel Xeon)."]}